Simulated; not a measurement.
{"material": "amorphous Si₈₅Al₉Sr₆ oxide", "nominal_atomic_percent": {"Al": 3.11, "O": 65.46, "Si": 29.36, "Sr": 2.07}, "how_its_cells_were_made": "The learned potential PET-MAD-S 1.6 cooled 6 melts of about 100 atoms (starting temperature 4400 to 4500 K) at 96 to 99 K/ps, with its pressure corrected to DFT's, to 45% of their starting temperature, and then to 300 K in a few ps. VASP, in r²SCAN+rVV10 without spin, then relaxed each glass's atoms and volume at 0 K. Springs kept the hot anions from pairing. So fast a quench leaves more disorder than a real glass has, and the composition may really crystallise or unmix.", "cell": "Number 2 of 6. One cell's values scatter about the glass's.", "atoms_in_the_cell": {"Al": 2, "O": 65, "Si": 30, "Sr": 2}, "structure": {"method": "A learned potential's quench, last relaxed in r²SCAN+rVV10 by our DFT code.", "cubic_cell_side_angstrom": 11.279, "positions_angstrom": {"Al": [[9.09, 10.05, 4.17], [2.41, 3.7, 8.83]], "O": [[5.82, 9.06, 5.91], [2.67, 7.55, 10.96], [3.52, 1.67, 3.25], [3.7, 6.81, 1.94], [9.47, 0.06, 3.01], [10.13, 3.3, 10.99], [9.99, 1.42, 9.12], [9.87, 9.58, 1.08], [7.38, 9.84, 3.45], [4.58, 2.65, 1.04], [0.57, 5.23, 11.25], [10.0, 5.87, 6.77], [7.61, 10.87, 1.08], [10.82, 7.53, 11.11], [9.85, 0.82, 0.44], [6.19, 0.31, 6.44], [3.24, 5.25, 8.77], [6.03, 3.88, 10.12], [3.58, 4.31, 2.64], [5.85, 3.16, 3.3], [5.12, 10.74, 1.82], [10.81, 9.56, 4.44], [6.66, 8.87, 10.21], [7.99, 4.81, 2.96], [9.2, 9.21, 9.77], [2.37, 1.29, 5.54], [10.1, 5.74, 1.78], [0.07, 1.73, 6.8], [2.83, 9.36, 1.59], [1.17, 7.13, 1.81], [9.49, 3.42, 7.5], [5.29, 1.33, 10.22], [0.7, 3.81, 9.08], [6.06, 6.4, 11.28], [6.79, 4.5, 5.4], [2.25, 9.29, 8.9], [4.29, 7.6, 8.92], [3.31, 6.11, 4.51], [1.39, 9.93, 6.38], [8.35, 7.49, 0.31], [8.5, 9.46, 5.71], [3.2, 0.52, 0.38], [9.68, 6.77, 4.21], [8.77, 1.02, 6.83], [6.82, 2.1, 8.23], [0.85, 6.12, 5.39], [2.47, 3.0, 7.3], [7.87, 2.18, 10.62], [7.66, 5.29, 7.8], [9.77, 5.24, 9.4], [10.31, 4.51, 4.32], [7.53, 8.38, 7.84], [6.25, 8.54, 1.51], [4.2, 9.62, 10.71], [3.95, 10.28, 7.2], [3.09, 2.88, 10.24], [5.64, 5.76, 3.34], [1.99, 0.52, 8.07], [4.34, 10.95, 4.7], [5.2, 5.89, 7.08], [7.28, 6.97, 5.75], [7.46, 10.88, 8.67], [2.83, 7.08, 6.82], [1.94, 8.31, 4.52], [1.85, 10.8, 3.83]], "Si": [[4.04, 5.79, 3.15], [9.46, 1.85, 10.58], [3.98, 1.81, 11.05], [0.03, 6.44, 0.9], [6.73, 7.82, 0.17], [3.35, 8.56, 9.83], [6.6, 10.03, 2.07], [10.58, 5.85, 5.28], [5.08, 10.47, 6.06], [3.89, 6.42, 7.86], [3.88, 10.39, 0.84], [1.07, 9.69, 4.77], [6.58, 4.53, 3.8], [3.02, 0.53, 4.3], [2.57, 7.8, 1.3], [9.2, 11.03, 1.48], [7.31, 0.73, 7.51], [1.7, 1.67, 6.93], [2.37, 10.29, 7.61], [11.0, 4.38, 10.14], [7.33, 8.53, 6.23], [6.7, 5.69, 6.54], [6.45, 2.4, 9.77], [9.47, 5.44, 3.25], [7.72, 9.35, 9.1], [9.24, 4.95, 7.85], [9.56, 8.52, 11.19], [4.38, 2.87, 2.63], [9.95, 1.88, 7.55], [2.22, 6.96, 5.33]], "Sr": [[4.15, 5.12, 11.08], [7.89, 4.87, 0.01]]}}, "density": {"method": "The volume that VASP's r²SCAN+rVV10 gave after the learned potential's quench.", "known_error": "It was 4% from the measured density (root mean square) in 45 oxide glasses and dense films.", "g_per_cm3": 2.44}, "thermal_conductivity": {"method": "Calculated by the harmonic theory of Allen and Feldman, in r²SCAN+rVV10 without spin, by our plane-wave PAW DFT code. That relaxed the cell's atoms again at its volume, to 0.003 eV/Å, and found its force constants by perturbation theory, at 500 eV and Γ. They were interpolated to 4×4×4 wavevectors, with the long-ranged forces of the Born charges. A mode's diffusivity sums its couplings to the others by the heat flux, and we gave that sum's delta function a Gaussian's standard deviation of 1.5 meV, which is four spacings of the lower half of the modes. The modes have Bose–Einstein statistics, and the structure is frozen at every temperature. Anharmonicity, the long free paths of sound waves, any electrons' heat and a film's interfaces are left out.", "known_error": "It usually reads low, and it failed its check on films. For about 55 bulk oxide glasses at room temperature, it gave a median 0.8 of the measured value, and 0.65 to 1.1 for eight in ten. About a quarter of those were measured as diffusivities, which we multiplied by our own heat capacities. For 19 oxide and nitride films the median was 0.8 too, but that range was 0.5 to 1.6, and it predicted the changes between one laboratory's films no better than assuming none. In–Zn and In–Ga–Zn oxides read 0.45 to 0.75, and no oxide of Hf or Zr could be checked. Other temperatures are nearly unchecked, and the cold values can be much lower still, as Si₃N₄'s was at 100 K.", "at_300_k_w_per_m_k": 0.915, "along_x_y_and_z_at_300_k_w_per_m_k": [1.08, 0.797, 0.873], "by_temperature_w_per_m_k": {"100 K": 0.442, "150 K": 0.625, "200 K": 0.753, "250 K": 0.846, "300 K": 0.915, "400 K": 1.01, "500 K": 1.07, "600 K": 1.11}}, "dielectric_response": {"method": "Perturbation theory in r²SCAN+rVV10 by our DFT code, on a shifted 2×2×2 mesh, with the ions' part from the harmonic modes at Γ. One soft mode can dominate that part in a cell.", "known_error": "These weren't themselves checked against measurements. In 356 oxide cells both constants were a median 2% above those of a method in VASP, whose static constant erred by about 25% against measured oxides. That one was 1.6 to 1.8 times too high for five of nine films with much La or Zr, and only 0.4 to 0.6 of the four highest measured constants, those of Nb₂O₅, SrTa₂O₆, LaLuO₃ and a bismuth borate.", "electronic_dielectric_constant": 2.24, "static_dielectric_constant": 4.27, "mean_born_charges_e": {"Al": 2.76, "O": -1.62, "Si": 3.17, "Sr": 2.36}}, "run_times": ["r²SCAN+rVV10 relaxation, perturbation theory with a field and Allen–Feldman sums in our DFT code (99 atoms): 377 s on 16 vCPUs (AMD EPYC)."]}